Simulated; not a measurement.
{"formula": "Ti3MoPd2", "space_group": "Cmmm", "property": "electric field gradients and quadrupole couplings", "method": {"name": "r²SCAN", "program": "our DFT code", "known_error": "In our tests on 74 crystals, 83 quadrupole couplings of various elements lay typically 10% from the measured ones, and within 25% four times in five, though small ones can be far off."}, "notes": ["The gradients are for atoms at rest. Vzz is the tensor's principal value of largest size. A coupling is the size of eQVzz/h, for the isotope's tabulated quadrupole moment Q (Stone, IAEA, INDC(NDS)-0833, 2021). A site's number counts its element's sites in the structure's order."], "caution": "Some of these results are doubtful; see the notes after them.", "structure": {"cell": {"a": 4.466, "b": 13.38, "c": 6.242}, "sites": [["Ti", "4k", 0, 0, 0.2461], ["Ti", "8n", 0, 0.3299, 0.2425], ["Mo", "4i", 0, 0.1638, 0], ["Pd", "2b", 0.5, 0, 0], ["Pd", "2c", 0.5, 0, 0.5], ["Pd", "4j", 0, 0.1648, 0.5]], "relaxed_in": "r²SCAN", "starting_structure": "a calculated one from the Alexandria database"}, "values": {"sites": {"Ti1": {"Vzz_1e21_V_per_m2": -1.02, "asymmetry": 0.65, "Vzz_axis": "along b", "isotope": "49Ti", "quadrupole_coupling_size_MHz": 6.07, "highest_NQR_line_MHz": 1.24}, "Ti2": {"Vzz_1e21_V_per_m2": 1.11, "asymmetry": 0.78, "Vzz_axis": "at 77° to its shortest bond (to Mo)", "isotope": "49Ti", "quadrupole_coupling_size_MHz": 6.61, "highest_NQR_line_MHz": 1.32}, "Mo": {"Vzz_1e21_V_per_m2": 2.41, "asymmetry": 0.38, "isotope": "95Mo", "quadrupole_coupling_size_MHz": 1.28, "highest_NQR_line_MHz": 0.374}, "Pd1": {"Vzz_1e21_V_per_m2": 3.7, "asymmetry": 0.15, "isotope": "105Pd", "quadrupole_coupling_size_MHz": 59.1, "highest_NQR_line_MHz": 17.6}, "Pd2": {"Vzz_1e21_V_per_m2": -1.91, "asymmetry": 0.75, "isotope": "105Pd", "quadrupole_coupling_size_MHz": 30.5, "highest_NQR_line_MHz": 8.39}, "Pd3": {"Vzz_1e21_V_per_m2": -6.02, "asymmetry": 0.16, "isotope": "105Pd", "quadrupole_coupling_size_MHz": 96.0, "highest_NQR_line_MHz": 28.6}}}, "ground_state": {"method": "r²SCAN", "program": "our DFT code", "energy_above_hull_meV_per_atom": 9, "magnetic_order": "none"}, "notes_on_the_results": {"notes": ["The gradient at Pd1, Pd2 and Pd3 is what is left of large parts that cancel. In our repeats of gradients over 0.3 × 10²¹ V/m² that passed our other checks, our DFT code's and VASP's sizes differed by over a quarter at 3 of 36 sites of Pd and 12 of 55 of Pt.", "At Mo, Pd1, Pd2 and Pd3, a coarser mesh of k-points may change the gradient by up to a quarter, or by 0.04 × 10²¹ V/m² where it is small."]}, "run_times": {"this_property": ["Our DFT code, r²SCAN single point with electric field gradients (12 atoms, 1,050 k-points): 22 s on 16 vCPUs (AMD EPYC).", "Our DFT code, r²SCAN single point with electric field gradients (12 atoms, 480 k-points): 41 s on 4 vCPUs (AMD EPYC).", "Together these used 8.6 vCPU-minutes."]}}